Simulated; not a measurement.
{"formula": "BaTiO3", "space_group": "P4mm", "property": "point defect", "of": {"defect": "C on O's site", "site": ["O", "2c", 0.5, 0, 0.5222]}, "method": {"name": "HSE06 supercell at one k-point, with the atoms relaxed from where r²SCAN left them after a search in PBEsol, and corrected for its size, with r²SCAN's changes of energy in a larger supercell of 130 atoms", "program": "VASP 6.6.1, with our DFT code for the band gap and the permittivities, and pydefect 0.10.1 for the correction", "known_error": "Only two deep acceptors' levels were checked, which were 0.06 and 0.13 eV deeper than measured; those tests had no larger supercell and no relaxation in the hybrid."}, "notes": ["In such a compound of Ti, HSE06's gap may be too wide as well as too narrow, and the levels' depths err with it.", "The remaining notes are on the crystal's structure and ground state.", "The gap in r²SCAN is typically 20 to 30% too narrow, by our tests."], "caution": "Some of these results are doubtful; see the notes after them.", "values": {"host_band_gap_eV": 3.35, "stable_charges": null, "transition_levels": [{"charges": "+4/-2", "above_valence_band_eV": null, "below_conduction_band_eV": null}]}, "structure": {"cell": {"a": 3.972, "c": 4.113}, "sites": [["Ba", "1a", 0, 0, 0], ["Ti", "1b", 0.5, 0.5, 0.4819], ["O", "1b", 0.5, 0.5, 0.0391], ["O", "2c", 0.5, 0, 0.5222]], "relaxed_in": "r²SCAN", "starting_structure": "a measured one from the Crystallography Open Database"}, "ground_state": {"method": "r²SCAN", "program": "our DFT code", "energy_above_hull_meV_per_atom": 0, "magnetic_order": "none"}, "notes_on_the_results": {"notes": ["By its imaginary polar vibration the perfect crystal would distort at 0 K, and these numbers are for the undistorted form.", "Charges from +4 to −2 were calculated, in a supercell of 60 atoms whose images lie 9.8 Å apart. There, at one mean-value k-point, away from Γ, VASP relaxed 65 defect structures with PBEsol, and then, with r²SCAN, the best at each charge that the defect held. A relaxation stops, often at its first step in the second functional, once it is predicted to gain under 4 meV more in the first or 8 meV in the second, and that gain is counted. One that runs out of steps may have up to 50 meV left. The size correction (after Kumagai and Oba) uses a static permittivity taken as 21 to over 200 by axis. In our DFT code's perturbation theory with r²SCAN a polar vibration is imaginary, at 129i cm⁻¹, so the crystal has no static permittivity of its own, and that vibration is taken as real and very soft. Each of two sites of O had its own search through the charges. The numbers here are for the site O2, on which the defect costs least in r²SCAN, to within 0.05 eV, at a charge of +4.", "VASP then relaxed the perfect cell and seven of the defect's structures in HSE06, on the same lattice. The perfect cell's atoms moved by up to 0.02 Å, which gained 0.09 eV, and the defect's structures were given the same moves beforehand. The valence-band top is the perfect cell's highest level, moved by r²SCAN's step from its k-point to the true top. The gap of 3.35 eV is HSE06's by our DFT code on r²SCAN's structure, plus the 0.04 eV by which relaxing widened it at the cell's k-point.", "The study in r²SCAN has these doubts. The closed shell at a charge of 0 came out unstable beside a stable open one, from whose structure it wasn't started. So a lower form or spin of it may have been missed, and its energy and levels aren't settled. That charge may be the lowest in mid-gap, so the energy there isn't settled. The hybrid started only from its structures, so a level beside a charge of 0 isn't settled here either.", "With r²SCAN, VASP also relaxed the states that are stable or nearly so in a larger supercell, of 130 atoms whose images lie 12.6 Å apart, and corrected them likewise. That changed their energies by −0.09 eV at +4, −0.11 eV at +3, −0.05 eV at +2, −0.03 eV at +1, +0.02 eV at 0, +0.04 eV at −1 and +0.04 eV at −2. HSE06 wasn't run in that cell, and its energies at those charges are given the same changes.", "As the Fermi level rises through the gap, the defect's charge seems to go from +4 to −2. (+4/−2) isn't settled, and came out 2.51 eV above the valence-band top and 0.84 eV below the conduction-band bottom. It takes more than one electron at once (negative U), and there the charge +3 lies 0.76 eV higher, +2 lies 0.17 eV higher, +1 lies 0.09 eV higher, 0 lies 0.41 eV higher and −1 lies 0.11 eV higher.", "Counting from the valence-band top, the study from r²SCAN's energies, in HSE06's gap of 3.31 eV on r²SCAN's structure, has (+4/−1) at 2.37 eV; (−1/−2) at 2.47 eV. Not all of that study's levels are settled.", "At a charge of −2, it has 2 Ti at 1.89 Å and 2 Ba at 2.82 Å, where O had 2 Ti at 1.99 Å and 2 Ba at 2.79 Å. At a charge of +4, it has 2 O at 1.27 to 1.30 Å, 1 Ti at 2.03 Å and 1 Ba at 2.74 Å, where O had 2 Ti at 1.99 Å and 2 Ba at 2.79 Å (of which 1 Ba is now 3.46 Å away and 1 Ti is now 2.94 Å away), and lies 1.0 Å off the site, and one O atom has moved 1.6 Å towards the defect's site.", "At a charge of +2 it can rearrange, but the best such structure that was found misses being stable by 0.17 eV where it comes nearest: it has 1 O at 1.27 Å, 1 Ti at 2.11 Å and 1 Ba at 2.89 Å, where O had 2 Ti at 1.99 Å and 2 Ba at 2.79 Å (of which 1 Ba is now 3.01 Å away and 1 Ti is now 2.24 Å away), and one O atom has moved 1.4 Å towards the defect's site.", "The defect's own relaxation in HSE06 gained 0.07 eV at +4, 0.04 eV at +3, 0.06 eV at +2, 0.03 eV at +1, 0.04 eV at 0, 0.01 eV at −1 and 0.05 eV at −2.", "The following capture's numbers are only for information, and aren't settled, since one of its two states isn't counted as stable. At a charge of −2 the defect can capture a hole from the valence-band top, which frees 2.40 eV. The atoms then move, by 1.4 amu^½ Å in mass-weighted distance, and give 0.88 eV to phonons, so the emission peaks at 1.52 eV. Of that relaxation, 0.35 eV is the correction for the cell's size, mostly for the ions' polarisation beyond it. The motion and its forces are only those within the cell. By the forces that set off that motion, the phonons' mean energy is 66 meV, and so the Huang–Rhys factor is 13. That makes the band 0.57 eV wide at half its height in the cold, and 0.61 eV at 300 K. The two states' parabolas cross 0.66 eV up, which is the classical barrier to capture without light. Any error in HSE06's gap passes into these energies. This capture is at the level (−1/−2), 2.40 eV above the valence-band top and 0.95 eV below the conduction-band bottom. That isn't among the levels above, since the state at a charge of −1 misses being stable by 0.11 eV where it comes nearest. In that state, with one unpaired electron and 58% of the atoms' spin on one C, it has 2 Ti at 1.98 Å and 2 Ba at 2.83 Å, where O had 2 Ti at 1.99 Å and 2 Ba at 2.79 Å.", "The levels on the other site are only for information, and are from r²SCAN's energies in the first supercell, counted from HSE06's valence-band top. On O1 it costs 0.08 eV more in mid-gap, and has (+4/−2) at 2.31 eV.", "No charge more positive than +4 was calculated, though it may reach one, so a level may be missing. Only the nearest neighbours are listed, so longer bonds may be left out. An element's sites are numbered in the order in which the structure lists them.", "Another form of this crystal is 2 meV per atom lower, so this one may be unstable to a distortion that this supercell can't hold."]}, "run_times": {"this_property": ["Our DFT code, r²SCAN single point (5 atoms, 128 k-points): 5 s on 4 vCPUs (AMD EPYC).", "Our DFT code, HSE06 single point (5 atoms, 128 k-points): 11 s on 16 vCPUs (AMD EPYC).", "Our DFT code, r²SCAN single point with band energies (5 atoms, 250 k-points, bands at 4 k-points): 5 s on 4 vCPUs (AMD EPYC).", "Our DFT code, r²SCAN DFPT Γ-point phonons, permittivity and Born charges with their ground state (5 atoms, 250 k-points, further k-points of its own for the field's response): 31 s on 4 vCPUs (Intel Xeon).", "pydefect, finite-size charge corrections, 82 runs: 2 to 8 s each on 4 vCPUs, summing to 3.9 min.", "Its runs, timed or not, include those on the perfect crystal, and the semilocal search for the defect's structures."]}}